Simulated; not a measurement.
{"formula": "Sc3Hf2TaN6", "space_group": "C2/m", "property": "plasma frequency and Fermi velocity", "method": {"name": "r²SCAN", "program": "The DFT code and BoltzTraP2 26.3.1", "known_error": "In our tests on 28 metals, its plasma frequencies missed the measured ones by 13% in the median and were mostly too high, most of all in the magnets Fe and FeSn, at 1.7 and 2.6 times the measured."}, "notes": ["BoltzTraP2 interpolated the bands from 9462 irreducible k-points. The sums over the Fermi surface are at 300 K, without spin–orbit coupling. The plasma frequency is Drude's, unscreened. All electrons are taken to have one mean free path λ, which isn't calculated. Correlations that make electrons heavier are left out."], "structure": {"cell": {"a": 5.475, "b": 9.483, "c": 5.508, "beta": 109.41}, "sites": [["Sc", "2a", 0, 0, 0], ["Sc", "4g", 0, 0.3333, 0], ["Hf", "4h", 0, 0.1671, 0.5], ["Ta", "2d", 0, 0.5, 0.5], ["N", "4i", 0.2502, 0, 0.7462], ["N", "8j", 0.2475, 0.3341, 0.7445]], "relaxed_in": "r²SCAN", "starting_structure": "a calculated one from the Alexandria database"}, "values": {"plasma_frequency_eV": 5.79, "rms_fermi_velocity_1e5_m_per_s": 7.23, "resistivity_times_mean_free_path_1e-16_ohm_m2": 11.2, "lowest_plasma_frequency_eV": 5.26, "highest_plasma_frequency_eV": 6.08, "resistivity_times_mean_free_path_along_best_axis_1e-16_ohm_m2": 10.5, "resistivity_times_mean_free_path_along_worst_axis_1e-16_ohm_m2": 12.9}, "ground_state": {"method": "r²SCAN", "program": "dft", "energy_above_hull_meV_per_atom": 55, "magnetic_order": "none"}, "notes_on_the_results": {"notes": ["The plasma frequency is 6.08 eV at 10° from [101], 5.99 along b and 5.26 at 10° from [10−1], with a root mean square of 5.79. On their own k-mesh, these sums have 0.28 states per eV and atom at the Fermi level.", "The resistivity times λ is 12.9 × 10⁻¹⁶ Ω m² at 9° from [10−1] and 10.5 across that direction, with a harmonic mean of 11.2."]}, "run_times": {"this_property": ["r²SCAN single point with band energies, 15 runs (12 atoms, 7×7×7 k-mesh): from 14 s (bands at 165 k-points) to 37 s (bands at 1,577 k-points) on 16 vCPUs, summing to 6.3 min.", "BoltzTraP2, band interpolation and Boltzmann transport, 3 runs (12 atoms, 5 bands): from 7 s (165 irreducible k-points) to 10 s (1,233 irreducible k-points) on 4 vCPUs (AMD EPYC), summing to 25 s.", "BoltzTraP2, band interpolation and Boltzmann transport, 2 runs (12 atoms, 5 bands): 34 s (3,312 irreducible k-points) and 3.8 min (9,462 irreducible k-points) on 32 vCPUs (AMD EPYC).", "Together these used 4.0 vCPU-hours."]}}